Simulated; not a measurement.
{"formula": "ScZr4", "space_group": "I4/m", "property": "plasma frequency and Fermi velocity", "method": {"name": "r²SCAN", "program": "The DFT code and BoltzTraP2 26.3.1", "known_error": "In our tests on 28 metals, its plasma frequencies missed the measured ones by 13% in the median and were mostly too high, most of all in the magnets Fe and FeSn, at 1.7 and 2.6 times the measured."}, "notes": ["BoltzTraP2 interpolated the bands from 16674 irreducible k-points. The sums over the Fermi surface are at 300 K, without spin–orbit coupling. The plasma frequency is Drude's, unscreened. All electrons are taken to have one mean free path λ, which isn't calculated. Correlations that make electrons heavier are left out."], "structure": {"cell": {"a": 7.202, "c": 4.509}, "sites": [["Sc", "2a", 0, 0, 0], ["Zr", "8h", 0.1999, 0.4001, 0]], "relaxed_in": "r²SCAN", "starting_structure": "a calculated one from the Alexandria database"}, "values": {"plasma_frequency_eV": 4.23, "rms_fermi_velocity_1e5_m_per_s": 3.28, "resistivity_times_mean_free_path_1e-16_ohm_m2": 9.68, "lowest_plasma_frequency_eV": 4.21, "highest_plasma_frequency_eV": 4.28, "resistivity_times_mean_free_path_along_best_axis_1e-16_ohm_m2": 9.08, "resistivity_times_mean_free_path_along_worst_axis_1e-16_ohm_m2": 10.0}, "ground_state": {"method": "r²SCAN", "program": "dft", "energy_above_hull_meV_per_atom": 82, "magnetic_order": "none"}, "notes_on_the_results": {"notes": ["The plasma frequency is 4.21 eV in the ab plane and 4.28 along c, with a root mean square of 4.23. On their own k-mesh, these sums have 1.49 states per eV and atom at the Fermi level.", "The resistivity times λ is 10.0 × 10⁻¹⁶ Ω m² in the ab plane and 9.08 along c, with a harmonic mean of 9.68.", "The remaining notes are on the crystal's structure and ground state.", "Another structure of this formula, one from Alexandria in space group Imma, lies 31 meV per atom below the crystal."]}, "run_times": {"this_property": ["r²SCAN single point with band energies, 7 runs (5 atoms, 384 k-points): from 16 s (bands at 94 k-points) to 42 s (bands at 320 k-points) on 4 vCPUs (Intel Xeon), summing to 3.2 min.", "r²SCAN single point with band energies, 12 runs (5 atoms, 384 k-points): from 6 s (bands at 644 k-points) to 43 s (bands at 2,382 k-points) on 16 vCPUs, summing to 4.5 min.", "BoltzTraP2, band interpolation and Boltzmann transport, 4 runs (5 atoms, 8 bands): from 4 s (94 irreducible k-points) to 21 s (1,998 irreducible k-points) on 4 vCPUs (Intel Xeon), summing to 34 s.", "BoltzTraP2, band interpolation and Boltzmann transport, 2 runs (5 atoms, 8 bands): 1.7 min (5,764 irreducible k-points) and 21 min (16,674 irreducible k-points) on 32 vCPUs (Intel Xeon).", "Together these used 14 vCPU-hours."]}}